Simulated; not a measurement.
{"formula": "Sr3LaFe2O8", "space_group": "Amm2", "property": "electric field gradients and quadrupole couplings", "method": {"name": "r²SCAN+U (U = 2.5 eV on Fe)", "program": "dft", "known_error": "In our tests on 74 crystals, none a known magnet or with a U, 83 quadrupole couplings lay typically 10% from the measured ones, but small ones can be far off, and in four salts with nearly degenerate d orbitals Fe's Mössbauer splittings were mostly 1.6 to 3 times too large."}, "notes": ["The gradients are for atoms at rest. Vzz is the tensor's principal value of largest size. A coupling is the size of eQVzz/h, for the isotope's tabulated quadrupole moment Q (Stone, IAEA, INDC(NDS)-0833, 2021). A site's number counts its element's sites in the structure's order.", "The gradients are those of the magnetic state, whose order, uneven filling of the orbitals or slight distortion can give a site a gradient or an asymmetry that the structure's symmetry forbids. Where it makes a site's atoms differ, the largest is given. An NQR line leaves out the hyperfine field of that order, which would split it.", "The remaining notes are on the crystal's structure and ground state.", "In our tests on oxides, the gap in r²SCAN with a U missed measured ones by 0.5 eV on average, and was about as often too wide as too narrow.", "r²SCAN+U can choose the wrong magnetic order, or give one to a crystal that really has none."], "caution": "Some of these results are doubtful; see the notes after them.", "structure": {"cell": {"a": 5.427, "b": 5.42, "c": 12.744}, "sites": [["Sr", "2a", 0, 0, 0], ["Sr", "2a", 0, 0, 0.2885], ["Sr", "2b", 0.5, 0, 0.4994], ["La", "2b", 0.5, 0, 0.7872], ["Fe", "2a", 0, 0, 0.6397], ["Fe", "2b", 0.5, 0, 0.145], ["O", "2a", 0, 0, 0.4856], ["O", "2a", 0, 0, 0.8031], ["O", "2b", 0.5, 0, 0.3087], ["O", "2b", 0.5, 0, 0.9682], ["O", "8f", 0.257, 0.247, 0.1451]], "relaxed_in": "r²SCAN+U (U = 2.5 eV on Fe)", "starting_structure": "a guess, made by putting other elements into another crystal's structure, and relaxing or resizing it with learned potentials"}, "values": {"sites": {"Sr1": {"Vzz_1e21_V_per_m2": -2.28, "asymmetry": 0.17, "isotope": "87Sr", "quadrupole_coupling_size_MHz": 16.8, "highest_NQR_line_MHz": 2.8}, "Sr2": {"Vzz_1e21_V_per_m2": -2.34, "asymmetry": 0.09, "isotope": "87Sr", "quadrupole_coupling_size_MHz": 17.3, "highest_NQR_line_MHz": 2.88}, "Sr3": {"Vzz_1e21_V_per_m2": -4.46, "asymmetry": 0.02, "isotope": "87Sr", "quadrupole_coupling_size_MHz": 32.9, "highest_NQR_line_MHz": 5.48}, "La": {"Vzz_1e21_V_per_m2": -14.0, "asymmetry": 0.07, "Vzz_axis": "along c (towards a neighbouring O)", "isotope": "139La", "quadrupole_coupling_size_MHz": 70.0, "highest_NQR_line_MHz": 15.0}, "Fe1": {"Vzz_1e21_V_per_m2": -2.05, "asymmetry": 0.17}, "Fe2": {"Vzz_1e21_V_per_m2": 2.26, "asymmetry": 0.23}, "O1": {"Vzz_1e21_V_per_m2": 3.79, "asymmetry": 0.08, "isotope": "17O", "quadrupole_coupling_size_MHz": 2.35, "highest_NQR_line_MHz": 0.703}, "O2": {"Vzz_1e21_V_per_m2": 2.78, "asymmetry": 0.5, "isotope": "17O", "quadrupole_coupling_size_MHz": 1.72, "highest_NQR_line_MHz": 0.494}, "O3": {"Vzz_1e21_V_per_m2": 1.42, "asymmetry": 0.9, "isotope": "17O", "quadrupole_coupling_size_MHz": 0.88, "highest_NQR_line_MHz": 0.237}, "O4": {"Vzz_1e21_V_per_m2": 0.7, "asymmetry": 0.62, "isotope": "17O", "quadrupole_coupling_size_MHz": 0.434, "highest_NQR_line_MHz": 0.122}, "O5": {"Vzz_1e21_V_per_m2": 8.64, "asymmetry": 0.18, "isotope": "17O", "quadrupole_coupling_size_MHz": 5.35, "highest_NQR_line_MHz": 1.59}}}, "ground_state": {"method": "r²SCAN+U", "program": "dft", "energy_above_hull_meV_per_atom": 7, "magnetic_order": "antiferromagnetic"}, "notes_on_the_results": {"notes": ["Where the asymmetry is near 1, Vzz's sign and axis say little.", "The remaining notes are on the crystal's structure and ground state.", "The electrons with a U may settle in several states, and this is the lowest that a search found in this cell."]}, "run_times": {"this_property": ["r²SCAN+U single point with electric field gradients (28 atoms, 144 k-points, spin-polarised): 56 s on 16 vCPUs (AMD EPYC)."]}}